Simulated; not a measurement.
{"formula": "NaCaSiO3(OH)", "space_group": "P2_1", "property": "dielectric response", "method": {"name": "r²SCAN perturbation theory, at 0 K", "program": "dft"}, "notes": ["Any group that turns in the real crystal, and would add to the static permittivity, is held here in one orientation.", "The indices and the reflectance, at normal incidence, hold well below the gap and above the vibrations, and the polarisability is by Clausius and Mossotti's relation. A single permittivity is a mean over directions, and the single index and the reflectance follow from the mean electronic permittivity. The principal indices are listed lowest first, and the birefringence is their spread.", "Tensors have x along a and y in the plane of a and b, and a Born tensor is that of the atom at its site's listed position, with a row for each direction of the field. An element's sites are numbered in the structure's order.", "The listed frequencies are harmonic, at Γ and transverse, with each degenerate set given once. Stability away from Γ wasn't calculated.", "The static permittivity is for a cell that keeps its shape, so it leaves out any part from a piezoelectric strain.", "The remaining notes are on the crystal's structure and ground state.", "The gap in r²SCAN is typically 20 to 30% too narrow, by our tests."], "caution": "Some of these results are doubtful; see the notes after them.", "values": {"static_permittivity": 8.71, "electronic_permittivity": 2.63, "ionic_permittivity": 6.08, "refractive_index": 1.62, "principal_refractive_indices": [1.605, 1.615, 1.646], "birefringence": 0.041, "reflectance_below_the_gap": 0.056, "electronic_polarisability_Å3_per_formula_unit": 7.79, "static_permittivity_tensor": [[7.28, 0, 0.78], [0, 6.84, 0], [0.78, 0, 12.0]], "electronic_permittivity_tensor": [[2.61, 0, 0.06], [0, 2.61, 0], [0.06, 0, 2.67]], "born_charges_e": [{"site": "Na", "mean": 1.08, "tensor": [[1.09, 0, 0], [0, 1.04, -0.01], [0, 0, 1.12]]}, {"site": "Ca", "mean": 2.37, "tensor": [[2.25, 0.25, -0.08], [0.01, 2.44, -0.02], [-0.05, -0.05, 2.41]]}, {"site": "H", "mean": 0.77, "tensor": [[0.67, -0.33, 0.62], [-0.44, 0.57, -0.64], [0.51, -0.42, 1.08]]}, {"site": "Si", "mean": 2.93, "tensor": [[3.07, 0.07, 0.14], [0.07, 2.85, -0.08], [0.2, -0.08, 2.88]]}, {"site": "O1", "mean": -1.83, "tensor": [[-2.16, 0.06, -0.57], [0.05, -1.62, 0.02], [-0.58, 0.04, -1.7]]}, {"site": "O2", "mean": -1.81, "tensor": [[-1.37, 0.01, 0.05], [0, -1.66, 0.01], [-0.04, 0.04, -2.4]]}, {"site": "O3", "mean": -1.84, "tensor": [[-1.9, -0.54, 0.01], [-0.65, -1.86, -0.02], [0.06, 0.04, -1.78]]}, {"site": "O4", "mean": -1.68, "tensor": [[-1.66, 0.56, -0.17], [0.66, -1.77, 0.19], [-0.1, 0.08, -1.61]]}], "infrared_active_frequencies_cm-1": [95, 99, 120, 122, 139, 144, 162, 186, 192, 223, 236, 242, 245, 263, 263, 271, 277, 288, 295, 299, 306, 370, 378, 388, 434, 466, 475, 486, 499, 529, 535, 769, 778, 863, 878, 927, 937, 954, 957, 1067, 1089, 1355, 1380, 2477, 2546], "permittivity_that_each_adds": [1.72, 0.0, 0.02, 0.01, 0.7, 0.07, 0.01, 0.0, 0.1, 0.1, 0.06, 0.0, 0.68, 0.05, 0.48, 0.03, 0.08, 0.45, 0.32, 0.03, 0.04, 0.01, 0.0, 0.04, 0.14, 0.27, 0.03, 0.05, 0.0, 0.0, 0.0, 0.08, 0.03, 0.05, 0.05, 0.03, 0.09, 0.0, 0.15, 0.01, 0.01, 0.01, 0.01, 0.02, 0.07], "other_optical_frequencies_cm-1": [], "highest_polar_longitudinal_frequency_cm-1": 2647}, "structure": {"cell": {"a": 5.4, "b": 7.033, "c": 5.453, "beta": 116.46}, "sites": [["Na", "2a", 0.1376, 0, 0.2572], ["Ca", "2a", 0.504, 0.2516, -0.007], ["H", "2a", 0.4603, 0.268, 0.4639], ["Si", "2a", 0.1566, 0.5116, 0.3737], ["O", "2a", 0.1755, 0.0024, 0.802], ["O", "2a", 0.2651, 0.5047, 0.7032], ["O", "2a", 0.2885, 0.6928, 0.2884], ["O", "2a", 0.2888, 0.315, 0.2948]], "relaxed_in": "r²SCAN", "starting_structure": "a measured one from the Crystallography Open Database"}, "ground_state": {"method": "r²SCAN", "program": "dft", "energy_above_hull_meV_per_atom": 0, "magnetic_order": "none"}, "notes_on_the_results": {"notes": ["Of the 6.08 that the ions add to the mean permittivity, 1.72 comes from the vibration at 95 cm⁻¹ (kinetic energy 78% Na and 16% O), 0.70 from that at 139 cm⁻¹ (75% O and 18% Na) and 0.68 from that at 245 cm⁻¹ (40% Ca, 34% O and 17% Na). The polar vibrations' mean frequency, weighted by what each adds and taken over inverse squares, is 150 cm⁻¹.", "The lowest optical vibration's kinetic energy is 78% Na and 16% O, and the highest one's 92% H.", "A proton lies in a short hydrogen bond, which harmonic vibrations describe poorly."], "on_the_method": {"known_error": "In our tests against measurements, in r²SCAN, electronic permittivities of main-group and closed-shell compounds were typically 4% too high (65 crystals), and static ones under 20 were 4% off (85, mostly measured at room temperature), but no tested crystal was molecular or hydrogen-bonded."}}, "run_times": {"this_property": ["r²SCAN DFPT Γ-point phonons, permittivity and Born charges with their ground state (16 atoms, 48 k-points, further k-points of its own for the field's response): 29 s on 16 vCPUs (AMD EPYC)."]}}